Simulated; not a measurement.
{"step": "SiBr3CH3* → SiBr3* + CH3*", "face": "HfSi(210)", "about": "Part of a network of reactions for the thermal atomic layer deposition of HfSi on itself. The slab was cut from the crystal at rev-vdW-DF2's lattice (a = 6.878, b = 3.778, c = 5.234 Å), and is 6.0 Å thick, with its lowest 42% of atoms held and Si outermost. In rev-vdW-DF2 it had the lowest surface energy of 39 endings of 9 low-index faces that aren't polar, each in its smallest cell, at chemical potentials midway between those of the film's equilibria with its two neighbouring solids. In rev-vdW-DF2's tests of this slab with Cl, CO and an adatom, a finer k-mesh than the energies' moved an energy of adsorption by up to 0.004 eV (0.2%), a wider cell (where the site was the same) by 0.009 eV (0.5%), and more held layers by 0.07 eV (4.1%), where the percentages are of those energies' mean size.", "method": "Plane-wave PAW DFT in our DFT code. rev-vdW-DF2 made the structures and vibrations, from starts that learned potentials proposed, and r²SCAN+rVV10, optB88-vdW and RPBE are single points on those structures. optB88-vdW is close kin to rev-vdW-DF2, so their agreement shows little, and RPBE has no dispersion, so it binds large fragments too weakly. A star marks what is adsorbed. Each fragment is alone in its cell on a clean face, where a film that grows is crowded and rough. Energies are electronic, with no zero-point energy unless they say so. The slab is Hf24Si24, with its lowest 20 atoms held, in a cell of 1.07 nm² by 25 Å, with a dipole correction. Its k-mesh is 2×2 shifted for structures and 3×3 for energies, which are extrapolated from a Gaussian smearing of 0.2 eV. Each energy had a search for lower electronic states. rev-vdW-DF2's also tested for a magnet, and the other methods have spin only where it found one. Wavenumbers are with the slab held still, so by the reduced mass the stretch of a bond to one of its atoms is too low, by up to about half where that atom is much the lighter. Reactants and products are each at their lowest found, and apart, from runs that aren't among those timed here. For a metal complex that any cycle doses, a whole silane, H2, O2, O3 and N2O, that is only among the forms in which it lands from the gas. Free molecules and solids were relaxed in rev-vdW-DF2 too, in cells and meshes of their own, and each method has one cutoff for them and the slab. Atoms count as bonded within 1.22 times the sum of their covalent radii plus 0.1 Å, and hollows of different stacking aren't told apart.", "search": "The learned potential PET-MAD began 36 scans and 80 guesses with the bonds half made, and refined the lowest. Another learned potential climbed from 32 copies of the lowest tops. DFT tried 2 of the lowest paths, and a lower one may exist. Moves between sites and conformers are taken to be faster than the step. One calculator jumped between all these structures, which is the likely cause of any warning on its trajectory's energy.", "known_errors": ["Against 15 barriers of small molecules on Ru, Rh, Ir and NiAl, derived from measurements (three are those of functionals that match molecular beams, one of them RPBE), the mean absolute error was 0.41 eV (46% of the mean size) in rev-vdW-DF2, 0.50 (55%) in r²SCAN+rVV10, 0.35 (39%) in optB88-vdW and 0.16 (18%) in RPBE. On average rev-vdW-DF2 put the 7 from the gas 0.56 eV (77%) too low, the 5 splittings on the surface 0.29 eV (31%) too low and the 3 recombinations 0.28 eV (22%) too high. In rev-vdW-DF2, 29 differences between them of over 0.2 eV (0.87 on average) were 58% off, and 86% had the right sign. So rev-vdW-DF2 missed our pass mark (0.2 eV and 25%, with differences under 50% off and 85% right in sign). RPBE met it. Trends between faces are barely tested. No measured case had a halogen, a precursor or a large ligand, or was on Mo or a silicide.", "A random 162 steps were searched again on PET-MAD alone, about three times as hard and from another seed. In rev-vdW-DF2 its top was over 0.1 eV lower (about 14% of a typical barrier) in 24, and that much higher in 11. Only 10 of the lower ones were converged saddles that lead to the products, and those were at most 0.5 eV lower.", "As a test of the program alone, VASP made r²SCAN+rVV10 single points on the same structures for 1099 steps of smaller fragments without spin. Its barriers differed from our DFT code's by a mean 0.004 eV (0.6% of their mean size), and by at most 0.03."], "outcome": "On the lowest proposed path DFT couldn't converge this step's saddle, so the barrier is only an estimate, which may be too high or too low. The top is no stationary point: DFT relaxed it with its reacting coordinates held where PET-MAD's path was highest, and with springs on any other bond within the adsorbate that was about to part. ", "reaction_energy_eV": {"rev-vdW-DF2": -0.89, "r²SCAN+rVV10": -0.78, "optB88-vdW": -0.81, "RPBE": -0.32, "range": "0.57 eV, 81% of their mean size (0.11 eV without RPBE)", "signs": "agree"}, "in_rev-vdW-DF2": {"apart": {"SiBr3CH3*": "Br to 1 Hf (×2)", "SiBr3*": "Si to 1 Hf; Br to 1 Hf (×2)", "CH3*": "C to 2 Hf and 1 Si; H to 1 Hf (×2)"}, "at_the_top": {"bonds_to_the_slab_Å": {"Br6–Hf(s)": [2.95]}, "own_bonds_Å": {"C1–H2": 1.1, "C1–H3": 1.1, "C1–H4": 1.1, "C1–Si5": 1.9, "Si5–Br6": 2.29, "Si5–Br7": 2.24, "Si5–Br8": 2.22}, "bader_charge_e": -0.09, "bader_charges_e": {"C1": -0.73, "H2": 0.04, "H3": 0.04, "H4": 0.05, "Si5": 2.47, "Br6": -0.66, "Br7": -0.67, "Br8": -0.64}, "work_function_eV": {"clean": 4.4, "with_it": 3.92}, "d_band_centre_of_the_bonded_atoms_when_clean_eV": 1.36, "largest_move_of_a_slab_atom_Å": 0.08, "wavenumbers_cm-1": "12 17 32 37 48 53 97 115 136 150 172 185 277 395 443 652 783 795 1218 1383 1389 2929 3019 3039"}}, "notes": ["SiBr3CH3* is taken as it lands from the gas, with no full bond from its Si to the slab. A form with one may be much lower, and may be the one in which it lands on another face.", "Past the top further bonds part, to give CH3* + SiBr2* + Br*, so the path doesn't end at the equation's products, and any backward rate follows only from detailed balance."], "run_times": ["a search for a fragment's poses with the learned potential PET-MAD (56 atoms): 445 s on 16 vCPUs (Intel Xeon).", "a search for a step's saddles with the learned potential PET-MAD (56 atoms): 1,406 s on 16 vCPUs (Intel Xeon).", "rev-vdW-DF2 search for a saddle and its ends in our DFT code, with the learned potential PET-MAD choosing the steps (56 atoms): 3,826 s on 16 vCPUs (AMD EPYC).", "rev-vdW-DF2 relaxation of a slab in our DFT code (48 atoms): 69 s on 16 vCPUs (Intel Xeon).", "rev-vdW-DF2 single point on a slab in our DFT code, with a search for lower electronic states, 3 runs (48 to 56 atoms): 46 to 207 s each on 16 vCPUs (AMD EPYC).", "r²SCAN+rVV10 single point on a slab in our DFT code, with a search for lower electronic states, 2 runs (48 to 56 atoms): 94 to 250 s each on 16 vCPUs (AMD EPYC, Intel Xeon).", "optB88-vdW single point on a slab in our DFT code, with a search for lower electronic states, 2 runs (48 to 56 atoms): 55 to 194 s each on 16 vCPUs (Intel Xeon).", "RPBE single point on a slab in our DFT code, with a search for lower electronic states, 2 runs (48 to 56 atoms): 33 to 40 s each on 16 vCPUs (AMD EPYC).", "searches for saddles and their ends with a learned potential, and not DFT (56 atoms): 21 s on one shared H100.", "rev-vdW-DF2 force constants of an adsorbate by finite differences in our DFT code, 2 runs (56 atoms): 658 to 1,066 s each on 16 vCPUs (Intel Xeon)."]}